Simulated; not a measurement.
{"material": "amorphous MgAl₂O₄", "defect": "interstitial B", "method": "These results are calculated by density functional theory, in the hybrid HSE06 unless a key names another functional. The film is modelled by 6 periodic cells, with no surface, which were chosen from 8 for a low energy and a wide gap. First the learned potential PET-MAD-S 1.6 quenched them from the melt at about 60 K/ps, with springs to keep hot anions from pairing. r²SCAN then aged each by keeping whichever of over 100 local disturbances lowered it, and r²SCAN+rVV10 relaxed it to zero stress. Plain r²SCAN then relaxed its atoms once more. Each site is a random hollow of a cell. The film only relaxes about the defect, and isn't melted or annealed with it, so an impurity that was there during growth may be bonded otherwise. The search can move the defect by a bond or more, and to another place at each charge. Our plane-wave PAW DFT code relaxed each charge at fixed volume and spin, first in r²SCAN (500 eV) from distorted starts and from the neighbouring charges' structures, and then in HSE06 (450 eV) from the best of those, at the k-point (¼, ¼, ¼), with Γ too for the band edges. Spin–orbit coupling and zero-point motion are left out. Charged cells have Kumagai and Oba's correction, and vertical levels that of Gake et al., both in our own code, with the film's dielectric constants from perturbation theory in r²SCAN, at Γ in one to three of its cells.", "known_error": "In our tests, mostly on vacancies, H and main-group guests in oxides and nitrides, a site's thermodynamic level in HSE06 moved by 0.05 eV in VASP at the same structures (root mean square), by 0.2 in a cell four times as large, and by 0.2 with 60% more starts, which moved a mean of six sites by 0.1. Most hardly moved, and a few by 1 eV or more. Those starts moved HSE06's vertical levels by 0.4 eV, and formation energies in both HSE06 and r²SCAN by 0.2, apart from two sites in Si₃N₄. Where we compared them, HSE06's gaps of such cells lay from about 1.5 eV under measured ones (SiO₂ and AlN) to about 1 over (Nb₂O₅), so whether a level near an edge is in a real film's gap isn't settled.", "check_against_measurements": "In HSE06, eleven vertical levels in amorphous oxides were 0.9 eV from measured absorption, photoemission and detrapping energies (root mean square), which misses our bar of 0.6, though an absorption also has the attraction that these leave out. The error in a change was 1.2 eV, against 2.1 for predicting none. HSE06's thermodynamic levels in two silicate glasses failed against redox potentials in melts: under 80% of pairs were in order, and changes were worse than predicting none. A melt compensates each charge and these cells don't, and the errors follow the defect's charge, by about 1 eV for each unit.", "warnings": [], "definitions": "A level is the Fermi level at which two relaxed charges are equal in energy, whatever barrier lies between them. A vertical level keeps the atoms of its first charge, and has no attraction between electron and hole. Each method's edges are its own highest filled and lowest empty levels of the same cell with nothing added. They can be tail states, and they and the film's own traps can lie on the miscoordinated atoms that a fast quench leaves. U is the level at which a charge gains an electron less that at which it loses one. It is given only at sites where every carrier is on or beside the defect, and the spin on the B changes in both steps with no bond between anions made or broken, so its mean needn't be the difference of the mean levels. A carrier counts as spread if under about half of it lies in a sphere of 15 atoms' volume. So small a cell can't hold a shallow, hydrogen-like state. A state with no unpaired electron is spin-restricted. Each method has its own state of each charge, which is the lowest that it found, except that one with a spread carrier has to be 0.7 eV lower to count, and one with a carrier trapped elsewhere 0.5 eV. Charges that weren't tried can be lower, as the film itself can trap further carriers. A bond is any contact within 0.45 Å of the covalent radii's sum that no third atom bridges at over 80°. Formation energies have the Fermi level at the method's own valence edge, and exchange atoms with α-rhombohedral B. They leave out what the glass itself gained, where undoing the defect shows a gain. If the B held all the change, its formal valence would be the charge. An atom's spin or share is that in its Voronoi cell.", "charges_tried": ["+3", "+2", "+1"], "site": "5 of 6", "place_angstrom": [6.51, 2.0, 9.13], "the_host_cells_atoms_by_number_of_bonds_in_r2scan": {"Al": {"4": 20, "5": 8, "6": 2}, "Mg": {"4": 2, "5": 10, "6": 3}, "O": {"2": 1, "3": 31, "4": 27, "5": 1}}, "structure_before_relaxing_made_from_the_r2scan_host": {"lattice_angstrom": [[10.273, 0.013, -0.194], [0.013, 10.474, -0.125], [-0.193, -0.126, 10.671]], "positions_angstrom": {"Al1": [0.0, 4.63, 5.77], "Al2": [-0.74, 8.29, 9.81], "Al3": [2.14, 2.19, 1.51], "Al4": [6.26, 0.18, 3.02], "Al5": [10.37, 5.87, 7.88], "Al6": [6.32, 7.61, 3.11], "Al7": [8.72, 0.2, 7.76], "Al8": [4.37, 4.16, 2.86], "Al9": [6.76, 8.3, 8.39], "Al10": [1.55, 3.83, 8.98], "Al11": [5.76, 2.62, 5.35], "Al12": [2.84, 1.79, 7.32], "Al13": [0.47, 4.34, 3.22], "Al14": [10.03, 9.59, 5.13], "Al15": [5.67, 7.75, 0.19], "Al16": [7.42, 4.69, 3.81], "Al17": [0.39, 2.0, 6.72], "Al18": [4.22, 7.07, 7.0], "Al19": [1.99, 5.23, 0.73], "Al20": [8.89, 7.08, 4.88], "Al21": [1.87, 9.85, 3.3], "Al22": [3.37, 7.09, 2.07], "Al23": [8.21, 9.26, 1.19], "Al24": [4.04, 2.25, 9.88], "Al25": [7.39, 5.6, 9.56], "Al26": [3.21, 9.49, 5.88], "Al27": [6.65, 3.67, 0.79], "Al28": [2.37, 7.4, 9.91], "Al29": [8.36, 1.2, 10.35], "Al30": [5.61, 0.79, 7.33], "Mg31": [6.28, 5.41, 6.61], "Mg32": [3.41, 10.07, 0.82], "Mg33": [1.05, 0.64, 9.88], "Mg34": [7.96, 3.09, 7.39], "Mg35": [3.9, 9.6, 8.66], "Mg36": [5.98, 0.21, 10.63], "Mg37": [9.9, 3.89, 0.16], "Mg38": [1.71, 7.2, 4.77], "Mg39": [6.58, 9.02, 5.76], "Mg40": [1.33, 8.95, 7.93], "Mg41": [2.93, 4.34, 5.94], "Mg42": [3.59, 1.8, 4.21], "Mg43": [4.37, 4.91, 9.1], "Mg44": [9.98, 1.05, 2.37], "Mg45": [0.39, 7.25, 2.09], "O46": [5.7, 1.5, 4.0], "O47": [10.15, 7.26, 3.76], "O48": [1.33, 4.84, 7.26], "O49": [9.46, 6.09, 6.3], "O50": [1.82, 7.02, 0.8], "O51": [4.99, 0.96, 9.04], "O52": [2.54, 5.44, 9.72], "O53": [7.84, 9.97, 10.31], "O54": [6.24, 9.16, 3.88], "O55": [4.87, 9.74, 6.64], "O56": [8.09, 7.31, 9.12], "O57": [8.47, 1.66, 8.68], "O58": [9.7, 8.46, 0.71], "O59": [0.56, 7.33, 8.94], "O60": [0.38, 5.21, 1.72], "O61": [7.21, 9.8, 7.57], "O62": [4.3, 3.75, 4.61], "O63": [-0.16, 4.63, 9.3], "O64": [9.19, 4.47, 3.9], "O65": [2.23, 8.13, 3.03], "O66": [3.18, 5.26, 2.06], "O67": [3.04, 1.4, 0.02], "O68": [9.75, 0.51, 6.35], "O69": [9.53, 3.25, 6.27], "O70": [-0.35, 9.75, 8.82], "O71": [7.2, 2.04, 0.5], "O72": [3.58, 2.65, 2.39], "O73": [1.2, 8.77, 5.97], "O74": [5.58, 8.85, 9.58], "O75": [4.86, 6.79, 2.92], "O76": [3.26, 3.12, 8.54], "O77": [2.59, 0.02, 7.49], "O78": [5.27, 10.39, 1.46], "O79": [1.7, 3.54, 0.2], "O80": [7.38, 6.5, 4.08], "O81": [0.81, 2.7, 2.74], "O82": [6.86, 1.73, 6.55], "O83": [6.26, 4.2, 2.49], "O84": [1.39, 5.01, 4.65], "O85": [1.92, 0.38, 2.01], "O86": [6.06, 7.38, 7.02], "O87": [0.24, 10.21, 3.8], "O88": [3.47, 7.71, 5.59], "O89": [10.11, 1.62, 0.37], "O90": [4.01, 7.94, 0.6], "O91": [4.95, 3.56, 10.54], "O92": [1.08, 2.06, 8.36], "O93": [7.18, 4.68, 8.12], "O94": [6.96, 7.98, 1.43], "O95": [2.16, 9.3, 9.86], "O96": [4.42, 1.91, 6.47], "O97": [6.82, 4.07, 5.32], "O98": [4.34, 5.33, 7.08], "O99": [3.04, -0.04, 4.55], "O100": [5.75, 6.18, 9.93], "O101": [3.27, 7.72, 8.31], "O102": [1.92, 2.39, 5.91], "O103": [8.03, 0.1, 2.45], "O104": [8.56, 8.67, 5.49], "O105": [8.01, 4.65, 0.22], "B106": [6.51, 2.0, 9.13]}}, "gap_in_hse06_ev": 5.15, "gap_in_r2scan_ev": 4.05, "levels": [{"charges": "+3/+2", "above_valence_edge_in_hse06_ev": 4.58, "below_conduction_edge_in_hse06_ev": 0.56, "above_valence_edge_in_r2scan_ev": 3.55, "notes_on_hse06": ["Here a carrier lies mainly on the film's atoms beyond the defect's first neighbours at charge +2, in a trap that the film has anyway or that the defect made."]}, {"charges": "+2/+1", "above_valence_edge_in_hse06_ev": 3.58, "below_conduction_edge_in_hse06_ev": 1.57, "above_valence_edge_in_r2scan_ev": 2.6, "notes_on_hse06": ["Here a carrier lies mainly on the film's atoms beyond the defect's first neighbours at charge +2, in a trap that the film has anyway or that the defect made."]}, {"charges": "+3/+1", "above_valence_edge_in_hse06_ev": 4.08, "below_conduction_edge_in_hse06_ev": 1.06, "above_valence_edge_in_r2scan_ev": 3.07}], "vertical_levels": [{"from_charge": "+1", "to_charge": "+2", "above_valence_edge_in_hse06_ev": 0.6, "below_conduction_edge_in_hse06_ev": 4.54}], "states_in_hse06": [{"charge": "+3", "unpaired_electrons": 0, "lowest_of_the_charges_tried_at_fermi_levels": "below 4.08 eV", "formation_energy_in_r2scan_ev": -5.73, "correction_included_in_hse06_ev": 1.34, "bonds_of_the_added_B": "O at 1.35, O at 1.38, O at 1.38 Å", "unpaired_electrons_tried_in_either_method": [0], "starts": {"HSE06": 1, "r²SCAN": 11}, "largest_force_ev_per_angstrom": 0.014, "relaxed_positions_of_atoms_that_moved_over_0.15_angstrom": {"Al3": [1.83, 2.13, 1.63], "Al4": [6.47, 0.01, 3.22], "Al6": [6.3, 7.46, 3.09], "Al7": [8.63, -0.24, 6.98], "Al8": [4.36, 4.35, 2.74], "Al9": [6.63, 8.19, 8.46], "Al11": [5.53, 2.72, 5.13], "Al12": [3.35, 1.9, 7.38], "Al14": [10.34, 9.4, 4.94], "Al17": [0.63, 1.91, 6.8], "Al19": [1.84, 5.21, 0.65], "Al21": [2.13, 9.87, 3.31], "Al24": [3.65, 2.7, 10.66], "Al27": [6.57, 3.98, 0.88], "Al29": [9.19, 0.65, 9.99], "Al30": [6.12, 0.71, 7.37], "Mg31": [6.2, 5.28, 6.66], "Mg32": [3.56, 9.92, 0.75], "Mg33": [1.71, 0.79, 9.68], "Mg34": [8.06, 3.09, 7.07], "Mg36": [5.83, 0.37, 10.79], "Mg37": [9.56, 3.93, -0.08], "Mg38": [1.92, 7.19, 4.76], "Mg39": [5.92, 8.71, 5.79], "Mg40": [1.22, 9.15, 7.89], "Mg41": [2.88, 4.27, 5.79], "Mg42": [4.13, 1.21, 3.12], "Mg44": [9.82, 1.02, 2.53], "Mg45": [0.42, 7.42, 2.15], "O46": [5.88, 1.42, 4.05], "O47": [10.2, 7.56, 3.92], "O51": [6.18, 1.4, 9.03], "O53": [7.84, 10.21, 10.5], "O54": [6.29, 8.96, 3.96], "O55": [4.83, 9.95, 6.86], "O57": [8.44, 2.2, 9.42], "O60": [0.29, 5.02, 1.59], "O61": [7.15, 9.56, 7.53], "O62": [4.26, 3.75, 4.41], "O63": [-0.03, 4.73, 9.37], "O66": [2.95, 5.25, 2.07], "O67": [3.89, 1.05, -0.34], "O68": [10.2, 0.32, 6.29], "O69": [9.75, 3.13, 6.14], "O70": [-0.58, 9.86, 8.83], "O71": [7.0, 2.33, 0.45], "O72": [3.7, 2.74, 1.92], "O73": [1.53, 8.77, 5.96], "O74": [5.56, 9.0, 9.68], "O75": [4.88, 6.53, 2.79], "O76": [3.3, 3.07, 8.77], "O77": [2.62, 0.22, 7.66], "O78": [5.3, 10.44, 1.75], "O79": [2.02, 3.33, 0.2], "O81": [0.71, 2.63, 2.88], "O82": [7.65, 1.23, 6.67], "O85": [2.46, 0.48, 2.1], "O86": [5.96, 7.24, 7.09], "O87": [0.47, 10.18, 3.66], "O88": [3.81, 7.85, 5.59], "O89": [10.64, 1.25, 0.44], "O91": [4.84, 3.99, 10.76], "O92": [0.84, 2.15, 8.55], "O96": [5.0, 2.06, 6.7], "O97": [6.84, 3.92, 5.39], "O99": [3.29, -0.01, 4.57], "O100": [5.73, 6.38, 9.66], "O102": [2.21, 2.46, 6.2], "O103": [8.13, -0.04, 2.61], "O104": [8.82, 8.79, 5.7], "O105": [7.89, 4.9, 0.22], "B106": [7.13, 2.0, 9.79]}}, {"charge": "+2", "unpaired_electrons": 1, "carriers": "some trapped elsewhere in the film", "formation_energy_in_r2scan_ev": -2.18, "correction_included_in_hse06_ev": 0.86, "bonds_of_the_added_B": "O at 1.36, O at 1.38, O at 1.38 Å", "atoms_with_most_spin": [{"atom": "Mg44", "spin": 0.29, "from_the_added_atom_angstrom": 4.5, "bonds": "O at 1.98, O at 2.03, O at 2.06 Å"}, {"atom": "Al16", "spin": 0.11, "from_the_added_atom_angstrom": 5.4, "bonds": "O at 1.78, O at 1.79, O at 1.81, O at 1.89 Å"}], "other_minima": [{"uncorrected_energy_over_this_in_hse06_ev": 0.6, "unpaired_electrons": 1, "carriers": "on or beside the defect"}], "unpaired_electrons_tried_in_either_method": [1], "starts": {"HSE06": 4, "r²SCAN": 22}, "largest_force_ev_per_angstrom": 0.028, "relaxed_positions_of_atoms_that_moved_over_0.15_angstrom": {"Al3": [1.75, 2.08, 1.58], "Al4": [6.4, -0.04, 3.23], "Al6": [6.27, 7.43, 3.13], "Al7": [8.65, -0.27, 7.08], "Al8": [4.33, 4.35, 2.73], "Al9": [6.6, 8.09, 8.51], "Al11": [5.5, 2.7, 5.1], "Al12": [3.34, 1.89, 7.38], "Al14": [10.28, 9.37, 4.93], "Al16": [7.51, 4.58, 3.86], "Al17": [0.64, 1.88, 6.79], "Al19": [1.82, 5.22, 0.63], "Al21": [2.03, 9.9, 3.29], "Al24": [3.66, 2.71, 10.67], "Al25": [7.37, 5.62, 9.4], "Al27": [6.56, 3.96, 0.89], "Al29": [9.19, 0.66, 10.04], "Al30": [6.09, 0.67, 7.35], "Mg31": [6.22, 5.27, 6.6], "Mg32": [3.53, 9.91, 0.73], "Mg33": [1.72, 0.78, 9.66], "Mg34": [8.04, 3.04, 7.03], "Mg36": [5.82, 0.35, 10.8], "Mg37": [9.53, 3.91, 0.05], "Mg38": [1.9, 7.19, 4.75], "Mg39": [6.3, 8.75, 5.87], "Mg40": [1.24, 9.15, 7.86], "Mg41": [2.89, 4.27, 5.79], "Mg42": [4.07, 1.2, 3.09], "Mg44": [9.54, 1.29, 2.92], "O46": [5.81, 1.38, 4.05], "O47": [10.16, 7.6, 3.92], "O51": [6.16, 1.34, 8.99], "O53": [7.85, 10.23, 10.58], "O54": [6.22, 8.93, 4.0], "O55": [4.89, 9.86, 6.77], "O57": [8.4, 2.16, 9.42], "O61": [7.17, 9.5, 7.61], "O62": [4.24, 3.75, 4.41], "O63": [-0.04, 4.72, 9.46], "O64": [9.28, 4.69, 4.01], "O66": [2.92, 5.26, 2.07], "O67": [3.88, 1.06, -0.34], "O68": [10.19, 0.28, 6.33], "O69": [9.74, 3.09, 6.1], "O70": [-0.6, 9.85, 8.85], "O71": [6.87, 2.31, 0.39], "O72": [3.72, 2.74, 1.9], "O73": [1.49, 8.77, 5.93], "O74": [5.56, 9.01, 9.7], "O75": [4.84, 6.55, 2.79], "O76": [3.3, 3.07, 8.76], "O77": [2.67, 0.2, 7.63], "O78": [5.26, 10.4, 1.75], "O79": [2.02, 3.37, 0.19], "O81": [0.78, 2.67, 2.91], "O82": [7.64, 1.15, 6.65], "O85": [2.43, 0.47, 2.08], "O86": [5.99, 7.22, 7.05], "O87": [0.39, 10.28, 3.7], "O88": [3.7, 7.75, 5.54], "O89": [10.77, 1.27, 0.29], "O91": [4.83, 4.04, 10.74], "O92": [0.86, 2.14, 8.52], "O93": [7.27, 4.57, 8.04], "O96": [4.99, 2.03, 6.69], "O97": [6.85, 3.85, 5.36], "O98": [4.27, 5.23, 7.01], "O99": [3.23, -0.03, 4.53], "O100": [5.8, 6.45, 9.61], "O102": [2.21, 2.45, 6.18], "O103": [8.08, -0.1, 2.72], "O104": [8.73, 8.76, 5.7], "O105": [7.86, 4.9, 0.21], "B106": [7.08, 1.97, 9.76]}}, {"charge": "+1", "unpaired_electrons": 0, "carriers": "on or beside the defect", "lowest_of_the_charges_tried_at_fermi_levels": "above 4.08 eV", "formation_energy_in_r2scan_ev": 0.42, "correction_included_in_hse06_ev": 0.13, "bonds_of_the_added_B": "O at 1.38, O at 1.39, Al at 2.22 Å", "unpaired_electrons_tried_in_either_method": [0, 2], "starts": {"HSE06": 1, "r²SCAN": 29}, "largest_force_ev_per_angstrom": 0.016, "relaxed_positions_of_atoms_that_moved_over_0.15_angstrom": {"Al3": [1.81, 2.13, 1.62], "Al4": [6.38, -0.01, 3.21], "Al6": [6.22, 7.44, 3.24], "Al7": [8.65, -0.24, 7.11], "Al8": [4.36, 4.35, 2.67], "Al9": [6.58, 8.1, 8.52], "Al11": [5.46, 2.72, 5.08], "Al12": [3.34, 1.88, 7.35], "Al14": [10.24, 9.43, 4.9], "Al16": [7.68, 3.93, 3.48], "Al17": [0.62, 1.91, 6.78], "Al19": [1.79, 5.23, 0.58], "Al20": [8.84, 7.11, 5.03], "Al24": [3.66, 2.69, 10.62], "Al25": [7.33, 5.59, 9.32], "Al29": [9.12, 0.69, 10.07], "Al30": [6.1, 0.69, 7.38], "Mg31": [6.37, 5.43, 6.24], "Mg32": [3.56, 9.91, 0.71], "Mg33": [1.65, 0.76, 9.71], "Mg34": [7.97, 3.08, 6.88], "Mg36": [5.83, 0.35, 10.74], "Mg37": [9.47, 3.9, 0.22], "Mg38": [1.86, 7.22, 4.75], "Mg39": [6.4, 8.75, 5.84], "Mg40": [1.26, 9.14, 7.83], "Mg41": [2.9, 4.29, 5.77], "Mg42": [4.06, 1.2, 3.08], "Mg44": [9.53, 1.35, 2.62], "O47": [10.09, 7.63, 3.91], "O51": [6.17, 1.41, 9.04], "O53": [7.8, 10.27, 10.66], "O54": [6.09, 9.01, 3.99], "O55": [4.92, 9.87, 6.76], "O57": [8.37, 2.2, 9.52], "O59": [0.55, 7.44, 8.83], "O61": [7.18, 9.54, 7.67], "O62": [4.21, 3.75, 4.37], "O63": [0.01, 4.73, 9.56], "O64": [9.23, 4.73, 4.01], "O66": [2.94, 5.25, 1.99], "O67": [3.86, 1.04, -0.39], "O68": [10.18, 0.31, 6.35], "O69": [9.73, 3.11, 6.07], "O70": [-0.61, 9.88, 8.91], "O71": [8.38, 2.97, 2.13], "O72": [3.68, 2.72, 1.87], "O73": [1.46, 8.81, 5.89], "O74": [5.55, 8.99, 9.72], "O75": [4.8, 6.56, 2.83], "O76": [3.28, 3.06, 8.72], "O77": [2.68, 0.18, 7.58], "O78": [5.28, 10.47, 1.7], "O79": [2.02, 3.35, 0.16], "O80": [7.2, 6.67, 4.55], "O81": [0.84, 2.71, 2.94], "O82": [7.64, 1.17, 6.67], "O85": [2.43, 0.46, 2.05], "O87": [0.36, 10.34, 3.66], "O88": [3.67, 7.76, 5.54], "O89": [10.66, 1.31, 0.41], "O91": [4.9, 3.92, 10.68], "O92": [0.84, 2.12, 8.53], "O93": [7.27, 4.67, 7.85], "O96": [4.99, 2.04, 6.67], "O97": [6.92, 3.73, 5.16], "O98": [4.31, 5.23, 6.92], "O99": [3.22, -0.02, 4.5], "O100": [5.77, 6.45, 9.59], "O102": [2.19, 2.46, 6.18], "O103": [8.07, -0.11, 2.75], "O104": [8.71, 8.82, 5.73], "O105": [7.82, 4.89, 0.12], "B106": [7.01, 2.14, 9.84]}}]}